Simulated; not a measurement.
{"fragment": "I", "formula": "I", "covered_by": "I*, 7 in the cell, or 7.5 a nm²", "face": "NiAl(110)", "about": "Part of a network of reactions for the thermal atomic layer deposition of NiAl on itself. The slab was cut from the crystal at rev-vdW-DF2's lattice (a = 2.881 Å), and is 6.2 Å thick, with its lowest 50% of atoms held and Al and Ni outermost. In rev-vdW-DF2 it had the lowest surface energy of 8 endings of 5 low-index faces that aren't polar, each in its smallest cell, at chemical potentials midway between those of the film's equilibria with its two neighbouring solids. In rev-vdW-DF2's tests of this slab with Cl, CO and an adatom, a finer k-mesh than the energies' moved an energy of adsorption by up to 0.02 eV (1.2%), a wider cell (where the site was the same) by 0.01 eV (1.1%), and more held layers by 0.04 eV (2.9%), where the percentages are of those energies' mean size.", "method": "Plane-wave PAW DFT in our DFT code. rev-vdW-DF2 made the structures and vibrations, from starts that learned potentials proposed, and r²SCAN+rVV10, optB88-vdW and RPBE are single points on those structures. optB88-vdW is close kin to rev-vdW-DF2, so their agreement shows little. RPBE has no dispersion, so it binds large fragments too weakly, to the slab and to each other. A star marks what is adsorbed. Energies are electronic, with no zero-point energy unless they say so. PET-MAD ran with D3 dispersion. The slab is Al32Ni32, with its lowest 32 atoms held, in a cell of 0.94 nm² by 22.5 Å, with a dipole correction. Its k-mesh is 2×2 shifted for structures and 3×3 for energies, which are extrapolated from a Gaussian smearing of 0.2 eV. Each energy had a search for lower electronic states. rev-vdW-DF2's also tested for a magnet, and the other methods have spin only where it found one. In a bond or a structure the slab's atoms are marked (s) and the layer's (l), and z is from the slab's highest atom under the layer alone. Atoms count as bonded within 1.22 times the sum of their covalent radii plus 0.1 Å, and hollows of different stacking aren't told apart. Wavenumbers are with the slab held still, so by the reduced mass the stretch of a bond to one of its atoms is too low, by up to about half where that atom is much the lighter. The layer is held still too, so the stretch of a heavy atom's bond to one of its light atoms can be several times too low. The layer's copies are spectators, and whatever the equation names is added to them. Every structure has that same count, which stay whole on the slab but are arranged anew, and its energy is taken against the layer alone, as its own search arranged it, which needn't be the lowest way. What is added can squeeze the spectators into the rest of a small cell, which can cost more than on a wide face at this coverage. Only a metal atom that is added, bare or in a complex, may bond to spectators, and not if one of its ligands is their like. Any other bond to one counts as another species, and so as another step. Whether such a layer would form, or last at a process's temperature, isn't tested here.", "the_layer_alone_in_rev-vdW-DF2": {"copies_by_their_bonds": {"I to 2 Al and 1 Ni": 4, "I to 2 Al and 2 Ni": 2, "I to 1 Al": 1}}, "known_errors": ["Against 9 binding energies of H, O and small molecules on Ru, Rh and Ir, derived from measurements, the mean absolute error was 0.33 eV (29% of the mean size) in rev-vdW-DF2, 0.49 (43%) in r²SCAN+rVV10, 0.33 (29%) in optB88-vdW and 0.29 (25%) in RPBE. In rev-vdW-DF2, all of them were too strong. RPBE's error is mostly that of NH₃ and two alkanes, which it binds too weakly or not at all. In rev-vdW-DF2, 7 differences between them of over 0.2 eV (0.61 on average) were 25% off, and 100% had the right sign. So rev-vdW-DF2 missed our pass mark (0.2 eV and 25%, with differences under 50% off and 85% right in sign). Trends between faces are barely tested. No measured case had a halogen, a precursor or a large ligand, or was on Mo or a compound.", "That check is of clean faces. Among spectators only two values were checked, water's binding among O on Ru and CO's barrier to burning among O on Rh (with 0.44 of a layer, against the measured 0.5), and the mean absolute error was 0.18 eV (20% of the mean size) in rev-vdW-DF2, 0.33 (37%) in r²SCAN+rVV10, 0.18 (21%) in optB88-vdW and 0.27 (30%) in RPBE. These are too few for a pass.", "A lower arrangement may exist. A fragment that is no step's reactant has seldom had such a start.", "Of 161 random states and tops on covered faces, a search twice as long from another seed found one lower by over 0.1 eV for 29 (18%), by 1.12 eV at most, and only a higher one for 25. It found one for 1 of the 2 that had none.", "In 14 random cases with no spin in the narrower cells, VASP's r²SCAN+rVV10 gave the saddles' heights over their two ends within 0.008 eV of this program's on average (1.0% of their mean size), and 0.04 eV at worst."], "search": "The learned potential PET-MAD relaxed 72 starts, and then 32 changes to the lowest. Some were set aside, as a spectator rose out of contact with the slab (15 starts); two spectators came within bonding distance (9 starts); it bonded to a spectator (4 starts). Another learned potential relaxed the lowest again. DFT relaxed 3 of the proposed structures.", "reaction": "I(g) → I*", "its_energy_eV": {"covered": {"rev-vdW-DF2": -1.64, "r²SCAN+rVV10": -1.54, "optB88-vdW": -1.68, "RPBE": -0.86, "range": "0.82 eV, 57% of their mean size (0.14 eV without RPBE)", "signs": "agree"}, "clean": {"rev-vdW-DF2": -2.74, "r²SCAN+rVV10": -2.9, "optB88-vdW": -2.68, "RPBE": -2.14}}, "rise_from_the_clean_face_eV": {"rev-vdW-DF2": 1.09, "r²SCAN+rVV10": 1.36, "optB88-vdW": 0.99, "RPBE": 1.28, "range": "0.37 eV, 31% of their mean size (0.37 eV without RPBE)", "signs": "agree"}, "in_rev-vdW-DF2": {"bonded": "I to 2 Al and 2 Ni", "bonded_on_the_clean_face": "I to 2 Al and 2 Ni", "bonds_to_the_slab_Å": {"I1–Ni(s)": [2.6, 2.6], "I1–Al(s)": [2.86, 2.88]}, "bader_charge_e": -0.3, "work_function_eV": {"the_layer_alone": 4.77, "with_it": 5.38}, "wavenumbers_cm-1": "63 93 135", "to_the_nearest_spectators_Å": ["I1–I(l) 3.68", "I1–I(l) 3.68", "I1–I(l) 3.69"], "structure_Å": "I1 0.00 0.00 1.54; Al(s) -1.65 1.17 -0.49; Al(s) 1.67 -1.18 -0.49; Ni(s) 0.87 1.20 -0.60; Ni(s) -0.84 -1.22 -0.60; I(l) -3.32 -1.18 2.61; I(l) 0.01 3.52 2.61; I(l) 0.01 -3.53 2.61"}, "run_times": ["a search for a fragment's layers with the learned potential PET-MAD (74 atoms): 964 s on 16 vCPUs (AMD EPYC).", "anneals by molecular dynamics, and relaxations with a learned potential, and not DFT, 2 runs (71 to 72 atoms): 44 to 58 s each on one shared H100.", "relaxations with a learned potential, and not DFT, 3 runs (71 to 72 atoms): 1 to 2 s each on one shared H100.", "rev-vdW-DF2 relaxation of a slab in our DFT code, 10 runs (71 to 72 atoms): 32 to 120 s each on 16 vCPUs (AMD EPYC, Intel Xeon).", "rev-vdW-DF2 single point on a slab in our DFT code, with a search for lower electronic states, 5 runs (71 to 72 atoms): 17 to 357 s each on 16 vCPUs (AMD EPYC, Intel Xeon).", "a search for a fragment's poses with the learned potential PET-MAD (65 atoms): 44 s on 16 vCPUs (AMD EPYC).", "a search for a fragment's poses among spectators with the learned potential PET-MAD (72 atoms): 322 s on 16 vCPUs (Intel Xeon).", "r²SCAN+rVV10 single point on a slab in our DFT code, with a search for lower electronic states, 2 runs (71 to 72 atoms): 96 to 149 s each on 16 vCPUs (AMD EPYC).", "optB88-vdW single point on a slab in our DFT code, with a search for lower electronic states, 2 runs (71 to 72 atoms): 35 to 46 s each on 16 vCPUs (AMD EPYC).", "RPBE single point on a slab in our DFT code, with a search for lower electronic states, 2 runs (71 to 72 atoms): 23 to 43 s each on 16 vCPUs (AMD EPYC).", "rev-vdW-DF2 force constants of an adsorbate by finite differences in our DFT code (72 atoms): 57 s on 16 vCPUs (AMD EPYC)."]}